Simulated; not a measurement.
{"formula": "Tl3MgHg2F9", "space_group": "P-3m1", "property": "electric field gradients and quadrupole couplings", "method": {"name": "r²SCAN", "program": "dft", "known_error": "These runs use's own PAW data, which differ from the ground state's."}, "notes": ["The gradients are for atoms at rest. Vzz is the tensor's principal value of largest size. A coupling is the size of eQVzz/h, for the isotope's tabulated quadrupole moment Q (Stone, IAEA, INDC(NDS)-0833, 2021). A site's number counts its element's sites in the structure's order.", "Spin–orbit coupling is left out, which can move the gradients at and beside Tl and Hg. In our tests it moved some heavy elements' by next to nothing, and Bi's in Bi₂Se₃ by over half.", "We haven't compared a gradient at Tl1, Tl2 and Hg with measurement, so the known error doesn't cover it.", "The remaining notes are on the crystal's structure and ground state.", "Without spin–orbit coupling, the gap in r²SCAN of a halide of Tl or Pb is typically about 10% too narrow.", "With spin–orbit coupling a gap in r²SCAN is usually too narrow, so it needn't be nearer the real one than the gap without."], "structure": {"cell": {"a": 6.181, "c": 7.483}, "sites": [["Tl", "1a", 0, 0, 0], ["Tl", "2d", "1/3", "2/3", 0.3151], ["Mg", "1b", 0, 0, 0.5], ["Hg", "2d", "1/3", "2/3", 0.8072], ["F", "3e", 0.5, 0, 0], ["F", "6i", 0.1508, 0.8492, 0.6539]], "relaxed_in": "r²SCAN", "starting_structure": "a calculated one from the Alexandria database"}, "values": {"sites": {"Tl1": {"Vzz_1e21_V_per_m2": -2.23, "asymmetry": 0.0}, "Tl2": {"Vzz_1e21_V_per_m2": -0.61, "asymmetry": 0.0}, "Mg": {"Vzz_1e21_V_per_m2": 0.018, "asymmetry": 0.0, "isotope": "25Mg", "quadrupole_coupling_size_MHz": 0.087, "highest_NQR_line_MHz": 0.026}, "Hg": {"Vzz_1e21_V_per_m2": 1.7, "asymmetry": 0.0, "Vzz_axis": "along c", "isotope": "201Hg", "quadrupole_coupling_size_MHz": 15.9, "highest_NQR_line_MHz": 7.94}, "F1": {"Vzz_1e21_V_per_m2": 9.87, "asymmetry": 0.09}, "F2": {"Vzz_1e21_V_per_m2": 7.59, "asymmetry": 0.03}}}, "ground_state": {"method": "r²SCAN", "program": "dft", "energy_above_hull_meV_per_atom": 27, "magnetic_order": "none"}, "run_times": {"this_property": ["r²SCAN single point with electric field gradients (15 atoms, 144 k-points): 25 s on 4 vCPUs (Intel Xeon)."]}}